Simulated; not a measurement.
{"formula": "PbZrO3", "space_group": "Pbam", "property": "shifts of the vibrations at Γ with pressure", "method": {"name": "harmonic modes at Γ, from force constants by perturbation theory in r²SCAN, in cells with 2% less and more volume, with the shape and atoms relaxed", "program": "The DFT code, with our own scripts for the modes and their slopes", "known_error": "In our tests on 14 insulators without moments, half of 62 measured slopes, all under 10 cm⁻¹ per GPa, were met within 0.4, and nine in ten within 1.1."}, "notes": ["A Grüneisen parameter is −d ln ν/d ln V, and a slope is that times the frequency over the bulk modulus, both at zero pressure and 0 K.", "Under 50 cm⁻¹ neither a Grüneisen parameter nor a slope counts as a value, since a small error in the forces can change them much.", "In our tests, two codes' Grüneisen parameters differed by up to 0.15 for lines above 170 cm⁻¹, and mostly by up to 0.4 for those from 90 to 150, and none under 90 was compared. For a line near 90 cm⁻¹ that pressure softens fast, they were −5.9 and −4.4.", "Polar modes are taken at their transverse frequencies.", "The vibrations are calculated without spin–orbit coupling, which can shift them with such heavy atoms.", "The remaining notes are on the crystal's structure and ground state.", "The gap in r²SCAN is typically 20 to 30% too narrow, by our tests.", "With spin–orbit coupling a gap in r²SCAN is usually too narrow, so it needn't be nearer the real one than the gap without."], "caution": "Some of these results are doubtful; see the notes after them.", "structure": {"cell": {"a": 5.915, "b": 11.827, "c": 8.219}, "sites": [["Pb", "4g", 0.2032, 0.1298, 0], ["Pb", "4h", 0.1942, 0.1237, 0.5], ["Zr", "8i", 0.2398, 0.376, 0.2504], ["O", "4e", 0, 0, 0.2966], ["O", "4f", 0, 0.5, 0.2691], ["O", "4g", 0.1987, 0.9036, 0], ["O", "4h", 0.2235, 0.8446, 0.5], ["O", "8i", 0.0326, 0.2383, 0.2201]], "relaxed_in": "r²SCAN", "starting_structure": "a measured one from the Crystallography Open Database"}, "values": {"highest_mode_slope_cm-1_per_GPa": 5.7, "highest_mode_gruneisen_parameter": 0.89, "least_gruneisen_parameter_of_modes_from_50_cm-1": null, "modes": [{"frequency_cm-1": 28, "symmetry": "B2g", "allowed_in": "Raman", "gruneisen_parameter": null, "slope_cm-1_per_GPa": null, "kinetic_energy_and_motion": "Pb 85%"}, {"frequency_cm-1": 238, "symmetry": "Ag", "allowed_in": "Raman", "gruneisen_parameter": 1.08, "slope_cm-1_per_GPa": 2.1, "kinetic_energy_and_motion": "O 65%, Zr 33%"}, {"frequency_cm-1": 251, "symmetry": "Ag", "allowed_in": "Raman", "gruneisen_parameter": 0.39, "slope_cm-1_per_GPa": 0.8, "kinetic_energy_and_motion": "O 67%, Zr 32%"}, {"frequency_cm-1": 290, "symmetry": "Ag", "allowed_in": "Raman", "gruneisen_parameter": -0.35, "slope_cm-1_per_GPa": -0.8, "kinetic_energy_and_motion": "O 61%, Zr 38%"}, {"frequency_cm-1": 319, "symmetry": "Ag", "allowed_in": "Raman", "gruneisen_parameter": 0.33, "slope_cm-1_per_GPa": 0.9, "kinetic_energy_and_motion": "O 69%, Zr 27%"}, {"frequency_cm-1": 322, "symmetry": "Ag", "allowed_in": "Raman", "gruneisen_parameter": -0.21, "slope_cm-1_per_GPa": -0.6, "kinetic_energy_and_motion": "O 75%, Zr 23%"}, {"frequency_cm-1": 351, "symmetry": "Ag", "allowed_in": "Raman", "gruneisen_parameter": 0.69, "slope_cm-1_per_GPa": 2.0, "kinetic_energy_and_motion": "O 96%"}, {"frequency_cm-1": 438, "symmetry": "Ag", "allowed_in": "Raman", "gruneisen_parameter": 0.53, "slope_cm-1_per_GPa": 1.9, "kinetic_energy_and_motion": "O 72%, Zr 28%"}, {"frequency_cm-1": 523, "symmetry": "Ag", "allowed_in": "Raman", "gruneisen_parameter": 1.59, "slope_cm-1_per_GPa": 6.8, "kinetic_energy_and_motion": "O 95%; stretches Zr–O"}, {"frequency_cm-1": 778, "symmetry": "B3g", "allowed_in": "Raman", "gruneisen_parameter": 0.89, "slope_cm-1_per_GPa": 5.7, "kinetic_energy_and_motion": "O 100%; stretches Zr–O"}], "other_modes_as_cm-1_and_gruneisen_parameter": [[51, 3.6], [53, 2.8], [58, 0.6], [59, 2.4], [61, -0.6], [63, 1.6], [63, 0.7], [64, 2.9], [66, 6.3], [66, 0.2], [71, 0.0], [76, 1.2], [78, 2.0], [80, -2.1], [91, -0.1], [95, 0.9], [105, -4.3]], "bulk_modulus_GPa": 123, "percent_change_of_axes_for_1_percent_of_volume": {"a": 0.49, "b": 0.21, "c": 0.29}}, "measured": ["Measured: bulk modulus 154 GPa (orthorhombic (I), K0' fixed at 4, Birch-Murnaghan fit, X-ray diffraction).", "Measured: bulk modulus 154 GPa (orthorhombic (I), Birch-Murnaghan fit with K' fixed at 4, high-pressure X-ray diffraction)."], "ground_state": {"method": "r²SCAN", "program": "dft", "energy_above_hull_meV_per_atom": 34, "magnetic_order": "none"}, "notes_on_the_results": {"notes": ["The line at 87 cm⁻¹ moves too unevenly on the two sides to have a single slope. Squeezing and stretching give Grüneisen parameters of 1.63 and −0.14. Any other figure for such a line is the mean of the two sides', and counts as no value.", "83 more frequencies, from 108 to 752 cm⁻¹, aren't listed.", "In its harmonic spectrum, by frozen waves, a mode at Γ or on the zone's boundary is too soft, beside the calculation's noise, to be sure of its frequency or that it's real.", "The remaining notes are on the crystal's structure and ground state.", "The ground state's band edges weren't searched for again with spin–orbit coupling, so its gap with that may be too wide."]}, "run_times": {"this_property": ["r²SCAN relaxation in a fixed cell, 6 runs (40 atoms, 80 k-points): from 2.1 min (8 steps) to 3.7 min (7 steps) on 16 vCPUs, summing to 18 min.", "r²SCAN DFPT Γ-point phonons with their ground state, 3 runs (40 atoms, 16 k-points): 13 to 28 min each on 16 vCPUs (AMD EPYC), summing to 58 min.", "Together these used 20 vCPU-hours."]}}